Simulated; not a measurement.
{"material": "amorphous SiO₂/largely crystalline HfO₂ with an oxide layer of 75% B and 25% Ag", "family": "dipole layers between amorphous silica and largely crystalline hafnia", "design": {"dopant": "Ag", "codopant": "B", "share": 75}, "added_cations_1e14_per_cm2": {"Ag": 1.81, "B": 5.44}, "method": "Learned potentials made this structure. NEP89 quenched the two films, and PET-MAD relaxed them, and then, with every mass set to 25 u, melted the middle of the stack at 5000 K, held it at 3200 K for 4.5 ps, cooled it to 1400 K in 9 ps and then to 100 K, and relaxed it. r²SCAN at 500 eV (PAW, Γ point, dipole correction) then relaxed it for up to 12 steps, towards 0.12 eV/Å. Atoms tagged 0 stayed where the potentials put them, and those tagged 2 moved as one body. The undoped stacks' and crystalline oxides' values were calculated beforehand in the DFT code, with the same PAW files. A threshold shift is the vacuum step of a blank, which is the same stack with a layer of HfO₂, less this stack's.", "check_against_measurements": "This method missed its check: for six elements, differences between mean shifts were 0.32 V off, where 0.25 was allowed and predicting no change gives 0.44. That supports a large change's direction, and not its size. The other quantities are unchecked. No measured shift was compared for Ag. No measured shift was compared for B.", "limits": "There is no silicon channel, gate metal or fixed charge, and the layer was put at the interface by hand. The potentials have no explicit long-range electrostatics. PET-MAD's energies favour large dipoles more than r²SCAN's do, so it probably exaggerates differences between layers. The slab's free faces can set its gap. The melt's height is fixed by an assumed volume for each oxide, which the added thickness mostly repeats.", "note": "This is one small glass. Its step scatters from glass to glass by 0.6 to 1.2 V, depending on the layer, so only the mean of many is a prediction. A state's shares are as the DFT code divides it among the atoms, and another division would give other shares.", "zero_of_the_shifts": "The blank only adds HfO₂ to HfO₂, which should shift nothing, yet its vacuum step lies 0.26 ± 0.05 V from that of the stack with no layer, for an unknown cause. So the zero of these shifts is unsure by about that much, and those from the blank were mostly more negative than the measured ones.", "threshold_shift_of_all_cells_V": {"mean": -0.613, "standard_error": 0.095, "cells": 127, "mean_from_the_stack_with_no_layer": -0.352}, "r2SCAN": {"vacuum_step_hafnia_less_silica_eV": -0.648, "slab_gap_eV": 3.37, "highest_filled_state_shares": {"O": 0.46, "Si": 0.0, "Hf": 0.01, "B": 0.02, "Ag": 0.51}, "lowest_empty_state_shares": {"O": 0.47, "Si": 0.05, "Hf": 0.01, "B": 0.02, "Ag": 0.45}, "threshold_shift_V": -1.247, "largest_force_left_eV_per_angstrom": 1.211, "dopants": {"Ag": {"effective_coordination_number": 2.69, "oxygen_bond_angstrom": 2.308, "share_of_its_oxygens_on_Si": 0.67, "share_of_its_oxygens_on_Hf": 0.33}, "B": {"effective_coordination_number": 3.13, "oxygen_bond_angstrom": 1.393, "share_of_its_oxygens_on_Si": 0.56, "share_of_its_oxygens_on_Hf": 0.33}}, "Si_O_Si_bridges": 39, "oxygens_on_one_Si": 18, "O_O_bonds": 0}, "structure_from_the_learned_potentials": {"cell_angstrom": [10.5, 10.5, 29.0], "elements": "O O O O Si Si O Si Si Si Si O O Si O O O O Si O O O Si O O O Si Si O Si Si Si Si O O O O Si O O O Si O Si O O O O Si O O O O O O Si Si O Si O O O O O Si O O O O Si O O Hf O O O O O O O O O O O O O O Hf O Hf O Hf O O Hf O O O O O Hf Hf O Hf O O O O O Hf O Hf Hf Hf O Hf O Hf O Hf O O O O O O Hf Hf Hf O Hf O O O Hf Hf Hf O O O O Hf Hf O B O O B B B O O Ag O Ag O O O B B O O", "tags": "111001101011111101001001001001000101011101111011100000110100111010100101112111121122211222112212121121212222222112221212121211122212112121121112111111111111111111", "positions_angstrom": [[0.731, 3.438, 10.962], [2.512, 6.666, 13.065], [8.547, 3.651, 10.698], [1.158, 9.436, 7.492], [10.282, 9.322, 8.298], [6.396, 6.241, 12.986], [3.753, 6.85, 10.709], [3.871, 9.848, 6.806], [2.38, 4.419, 16.422], [7.702, 5.45, 6.757], [3.695, 0.252, 9.677], [8.641, 9.401, 12.331], [1.976, 8.529, 11.254], [9.249, 6.876, 15.754], [4.029, 9.859, 13.165], [1.487, 7.718, 17.059], [6.388, 6.367, 6.558], [9.862, 4.067, 13.061], [8.786, 3.986, 9.15], [4.925, 8.612, 6.636], [10.226, 4.756, 9.058], [4.45, 1.598, 9.127], [5.206, 7.167, 7.319], [7.231, 1.672, 17.122], [5.641, 7.363, 8.884], [8.546, 9.056, 5.718], [3.488, 6.589, 14.359], [4.771, 2.083, 7.614], [7.656, 3.997, 6.023], [1.023, 4.774, 9.981], [1.164, 9.407, 5.88], [3.706, 4.853, 8.214], [9.131, 0.048, 6.121], [4.862, 4.911, 9.399], [3.899, 6.18, 7.279], [9.353, 1.632, 11.973], [9.299, 10.493, 7.751], [9.757, 3.17, 11.734], [6.826, 4.805, 13.591], [5.01, 6.574, 13.734], [9.624, 7.906, 7.837], [9.49, 0.217, 12.803], [3.405, 7.946, 15.209], [6.968, 3.877, 14.932], [4.746, 10.125, 10.681], [0.422, 7.996, 5.472], [2.251, 0.489, 10.418], [6.167, 6.081, 11.347], [5.175, 6.4, 10.13], [3.931, 3.467, 7.382], [6.352, 2.299, 7.482], [4.395, 0.877, 6.571], [0.125, 0.099, 5.414], [2.744, 9.601, 5.621], [6.334, 4.372, 16.324], [1.173, 9.866, 10.979], [9.46, 7.758, 6.202], [0.55, 10.378, 12.381], [7.792, 2.586, 6.828], [8.871, 6.288, 5.982], [2.512, 2.82, 16.124], [9.101, 0.482, 14.32], [6.324, 8.909, 12.166], [8.246, 1.367, 5.839], [5.273, 10.121, 12.204], [8.867, 2.793, 8.04], [0.857, 4.718, 16.866], [2.251, 5.004, 8.913], [7.91, 5.144, 8.363], [2.363, 7.009, 11.525], [3.472, 9.816, 8.394], [0.028, 9.557, 9.871], [3.988, 9.795, 15.156], [0.536, 9.873, 16.826], [1.564, 9.524, 23.583], [7.625, 6.818, 15.728], [5.695, 10.276, 19.048], [1.727, 0.568, 18.594], [2.986, 5.274, 15.164], [6.806, 6.025, 23.586], [0.542, 9.045, 19.127], [4.118, 7.804, 18.143], [1.878, 7.773, 21.766], [9.622, 9.528, 23.533], [9.618, 6.032, 23.54], [5.02, 2.495, 18.874], [7.88, 2.192, 19.72], [5.659, 0.776, 23.154], [4.409, 4.283, 21.573], [8.251, 6.029, 22.064], [8.337, 9.409, 20.028], [5.257, 8.361, 19.539], [4.408, 0.776, 21.568], [7.134, 4.278, 21.77], [7.206, 6.058, 17.565], [7.133, 0.777, 21.77], [3.165, 6.083, 19.978], [4.364, 6.036, 23.531], [8.549, 6.007, 19.921], [3.266, 9.428, 19.922], [5.663, 4.277, 23.157], [7.805, 0.314, 18.728], [7.133, 7.777, 21.772], [4.056, 4.32, 19.402], [1.882, 0.776, 21.766], [9.661, 0.777, 21.58], [9.62, 2.527, 23.534], [6.807, 9.527, 23.586], [1.879, 4.279, 21.76], [2.996, 9.525, 22.05], [4.366, 9.528, 23.523], [0.619, 1.531, 19.941], [3.82, 0.824, 19.006], [0.416, 0.775, 23.161], [9.66, 4.279, 21.581], [5.658, 7.776, 23.158], [9.917, 0.608, 18.608], [0.417, 4.276, 23.161], [5.916, 10.006, 15.182], [0.414, 7.774, 23.164], [3.713, 0.782, 16.899], [1.563, 6.022, 23.584], [8.109, 9.764, 17.082], [1.563, 2.529, 23.577], [0.284, 3.273, 19.359], [2.795, 2.429, 19.963], [6.852, 3.198, 18.346], [2.999, 6.027, 22.052], [8.249, 9.527, 22.062], [4.366, 2.528, 23.522], [10.252, 4.916, 18.507], [6.807, 2.527, 23.581], [9.314, 6.741, 17.454], [2.655, 0.836, 14.866], [8.251, 2.527, 22.06], [9.34, 7.735, 19.423], [2.998, 2.528, 22.048], [3.306, 4.713, 17.684], [5.889, 4.989, 18.882], [9.661, 7.774, 21.58], [0.584, 6.5, 19.423], [2.194, 7.698, 18.922], [7.576, 0.403, 15.609], [4.408, 7.775, 21.57], [2.907, 1.54, 16.002], [1.193, 6.045, 10.951], [7.681, 7.281, 13.034], [9.414, 4.486, 14.3], [5.631, 2.061, 13.367], [7.585, 8.555, 12.53], [8.586, 3.668, 15.028], [6.438, 2.354, 14.49], [4.645, 3.499, 11.124], [10.218, 8.133, 15.465], [2.402, 1.869, 12.812], [6.075, 0.979, 12.62], [6.923, 7.663, 18.688], [4.541, 2.78, 13.085], [0.617, 8.562, 16.448], [0.549, 10.199, 18.198], [8.404, 4.408, 17.857], [9.801, 5.7, 14.761]]}, "structure_after_r2SCAN": {"cell_angstrom": [10.5, 10.5, 29.0], "elements": "O O O O Si Si O Si Si Si Si O O Si O O O O Si O O O Si O O O Si Si O Si Si Si Si O O O O Si O O O Si O Si O O O O Si O O O O O O Si Si O Si O O O O O Si O O O O Si O O Hf O O O O O O O O O O O O O O Hf O Hf O Hf O O Hf O O O O O Hf Hf O Hf O O O O O Hf O Hf Hf Hf O Hf O Hf O Hf O O O O O O Hf Hf Hf O Hf O O O Hf Hf Hf O O O O Hf Hf O B O O B B B O O Ag O Ag O O O B B O O", "tags": "111001101011111101001001001001000101011101111011100000110100111010100101112111121122211222112212121121212222222112221212121211122212112121121112111111111111111111", "positions_angstrom": [[0.84, 3.377, 10.795], [2.73, 6.915, 13.115], [8.616, 3.556, 10.682], [1.158, 9.436, 7.492], [10.282, 9.322, 8.298], [6.744, 6.097, 12.648], [3.923, 6.686, 10.797], [3.871, 9.848, 6.806], [2.798, 4.379, 16.142], [7.702, 5.45, 6.757], [3.708, 0.248, 9.701], [8.707, 9.472, 12.188], [2.155, 8.482, 11.036], [9.721, 7.206, 15.406], [4.336, 9.554, 13.438], [2.118, 8.461, 16.536], [6.388, 6.367, 6.558], [10.143, 4.187, 12.863], [8.786, 3.986, 9.15], [4.925, 8.612, 6.636], [10.196, 4.853, 9.129], [4.45, 1.598, 9.127], [5.206, 7.167, 7.319], [7.631, 1.91, 16.957], [5.641, 7.363, 8.884], [8.546, 9.056, 5.718], [3.916, 6.416, 14.142], [4.771, 2.083, 7.614], [7.656, 3.997, 6.023], [1.051, 4.806, 9.989], [1.164, 9.407, 5.88], [3.706, 4.853, 8.214], [9.131, 0.048, 6.121], [4.904, 4.854, 9.334], [3.899, 6.18, 7.279], [9.608, 1.611, 11.939], [9.299, 10.493, 7.751], [9.929, 3.15, 11.64], [7.314, 4.745, 13.311], [5.267, 6.233, 13.24], [9.624, 7.906, 7.837], [9.659, 0.172, 12.723], [4.319, 7.47, 15.262], [7.438, 3.921, 14.71], [4.662, 10.227, 10.859], [0.422, 7.996, 5.472], [2.232, 0.487, 10.359], [6.51, 5.909, 11.029], [5.293, 6.311, 10.071], [3.931, 3.467, 7.382], [6.352, 2.299, 7.482], [4.395, 0.877, 6.571], [0.125, 0.099, 5.414], [2.744, 9.601, 5.621], [6.805, 4.573, 16.037], [1.259, 9.785, 10.909], [9.46, 7.758, 6.202], [0.687, 10.208, 12.352], [7.792, 2.586, 6.828], [8.871, 6.288, 5.982], [2.932, 2.765, 16.0], [9.331, 0.452, 14.243], [6.438, 8.815, 11.899], [8.246, 1.367, 5.839], [5.37, 9.965, 12.311], [8.867, 2.793, 8.04], [1.287, 4.834, 16.526], [2.251, 5.004, 8.913], [7.91, 5.144, 8.363], [2.523, 7.007, 11.541], [3.472, 9.816, 8.394], [0.05, 9.504, 9.866], [4.395, 9.433, 15.567], [0.713, 10.361, 16.521], [2.123, 9.98, 23.288], [8.094, 7.196, 15.377], [6.235, 10.592, 19.007], [2.214, 0.978, 18.246], [3.381, 5.009, 14.757], [7.365, 6.482, 23.291], [1.04, 9.459, 18.748], [4.553, 8.691, 17.538], [2.437, 8.23, 21.471], [10.18, 9.985, 23.238], [10.177, 6.489, 23.245], [5.558, 2.914, 18.758], [8.38, 2.677, 19.473], [6.218, 1.232, 22.859], [4.968, 4.739, 21.278], [8.81, 6.485, 21.769], [8.859, 9.746, 19.763], [5.665, 8.684, 19.192], [4.967, 1.232, 21.273], [7.693, 4.734, 21.475], [7.666, 6.421, 17.181], [7.692, 1.233, 21.475], [3.915, 6.727, 19.552], [4.923, 6.492, 23.236], [9.148, 6.453, 19.601], [3.726, 9.81, 19.652], [6.222, 4.734, 22.862], [8.305, 0.749, 18.633], [7.692, 8.234, 21.477], [4.557, 4.76, 19.086], [2.441, 1.232, 21.471], [10.22, 1.234, 21.285], [10.179, 2.983, 23.24], [7.366, 9.984, 23.291], [2.438, 4.736, 21.465], [3.555, 9.981, 21.755], [4.924, 9.985, 23.228], [1.192, 1.96, 19.652], [4.387, 1.22, 18.87], [0.975, 1.232, 22.866], [10.219, 4.736, 21.286], [6.217, 8.233, 22.863], [10.392, 1.051, 18.421], [0.976, 4.732, 22.866], [6.264, 9.893, 15.334], [0.973, 8.231, 22.869], [4.424, 1.008, 16.882], [2.122, 6.478, 23.289], [8.581, 10.005, 17.088], [2.122, 2.986, 23.282], [0.772, 3.69, 19.112], [3.284, 2.853, 19.686], [7.33, 3.56, 18.036], [3.558, 6.483, 21.758], [8.808, 9.984, 21.767], [4.925, 2.984, 23.227], [10.738, 5.277, 18.171], [7.366, 2.983, 23.286], [9.817, 7.109, 17.097], [3.068, 0.545, 15.095], [8.81, 2.983, 21.765], [9.875, 8.159, 19.056], [3.557, 2.985, 21.753], [3.702, 4.893, 17.372], [6.339, 5.381, 18.474], [10.22, 8.23, 21.285], [1.198, 6.909, 18.914], [2.675, 8.23, 18.482], [7.864, 0.456, 15.565], [4.967, 8.232, 21.275], [3.421, 1.492, 16.008], [1.354, 5.997, 11.044], [7.918, 7.243, 12.699], [9.804, 4.678, 14.106], [5.97, 1.968, 13.354], [7.718, 8.537, 12.277], [9.052, 3.852, 14.914], [6.904, 2.374, 14.358], [4.826, 3.413, 11.109], [10.664, 8.484, 15.103], [2.902, 1.344, 12.999], [6.287, 0.762, 12.756], [7.266, 7.958, 18.348], [4.881, 2.692, 13.077], [1.006, 9.12, 16.04], [0.962, 10.681, 17.883], [8.866, 4.813, 17.592], [10.198, 5.932, 14.488]]}, "run_times": ["melt and quench of 2 cells with the learned potential PET-MAD, 64 runs (162 atoms): 2,825 to 5,617 s each on 4 vCPUs (AMD EPYC, Intel Xeon).", "r²SCAN relaxation, 127 runs (162 atoms): 125 to 1,172 s each on 16 vCPUs (AMD EPYC, Intel Xeon).", "HSE06 single point, 4 runs (162 atoms): 470 to 717 s each on 16 vCPUs (AMD EPYC, Intel Xeon)."]}